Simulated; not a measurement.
{"formula": "Mg3ZnSn2", "space_group": "Ibam", "property": "Bader charges", "method": {"name": "r²SCAN, with Bader's analysis of the density", "program": "our DFT code", "known_error": "In our tests on over 100 crystals, our DFT code's and VASP's mean charges of an element differed by 0.01 e in the median, and by about 0.3 e at most, in perchlorates, where our DFT code's match a calculation with all the electrons."}, "notes": ["A Bader charge is not an oxidation state: in a salt it's usually smaller, and in an alloy it also counts how the atoms share the space.", "Our own script averages the atoms' charges, and gives any maximum of the density on a bond between two like atoms of a non-metal or metalloid to those atoms.", "Electrons between the atoms, as in an electride, count as an atom's unless the density has a maximum there.", "The values leave out spin–orbit coupling.", "The remaining notes are on the crystal's structure and ground state.", "r²SCAN puts grey tin, the reference for Sn, about 0.1 eV per atom too far below white tin, the metal (against the real difference in Mehl et al., arXiv:2010.07168). So a metal's formation energy can be about 0.1 eV too high for each Sn atom, as our fit to measured intermetallics also finds, with a wide scatter. That changes its energy above the hull only where elemental Sn is a competing phase."], "structure": {"cell": {"a": 5.959, "b": 14.329, "c": 6.375}, "sites": [["Mg", "4a", 0, 0, 0.25], ["Mg", "8j", 0.2471, 0.1694, 0], ["Zn", "4b", 0.5, 0, 0.25], ["Sn", "8j", 0.2402, 0.3707, 0]], "relaxed_in": "r²SCAN", "starting_structure": "a calculated one from the Alexandria database"}, "values": {"mean_charges_e": {"Mg": 1.5, "Zn": -0.25, "Sn": -2.12}, "mean_basin_volumes_Å3": {"Mg": 7.9, "Zn": 20.1, "Sn": 46.1}}, "ground_state": {"method": "r²SCAN", "program": "our DFT code", "energy_above_hull_meV_per_atom": 102, "magnetic_order": "none"}, "run_times": {"this_property": ["Our DFT code, r²SCAN single point with Bader charges (12 atoms, 320 k-points): 14 s on 16 vCPUs (AMD EPYC)."]}}